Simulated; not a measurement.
{"formula": "YSbS3", "space_group": "P2_1/m", "property": "point defect", "of": {"defect": "Mn on Sb's site"}, "method": {"name": "r²SCAN+rVV10 supercell at one k-point, searched from several starting structures in PBEsol, corrected for its size, and set against HSE06's band edges", "program": "VASP 6.6.1, with our DFT code for the band edges and the permittivity, and pydefect 0.10.1 for the correction", "known_error": "Twenty-nine levels of Ti to Cu, nearly all in tetrahedral semiconductors, were 0.2 eV from measured ones on average, but both in gaps of over 3.5 eV were 0.8 too high; formation energies were 0.5 eV off for Schottky and Frenkel pairs, nearly all in halides, and a like calculation of neutral oxygen vacancies was 0.8 eV off."}, "notes": ["Charges from +4 to −4 were calculated, in a supercell of 50 atoms whose images lie 11.0 Å apart. There, at one mean-value k-point, away from Γ, VASP relaxed 60 defect structures with PBEsol, and then, with r²SCAN+rVV10, the best at each charge that the defect held. A relaxation stops, often at its first step in the second functional, once it is predicted to gain under 4 meV more in the first or 8 meV in the second, and that gain is counted. One that runs out of steps may have up to 50 meV left. The size correction (after Kumagai and Oba) uses a static permittivity of 14 to 41 by axis.", "Where Mn has a partly filled d or f shell, its levels are less sure, since r²SCAN misplaces such a shell.", "Only the nearest neighbours are listed, so longer bonds may be left out.", "The remaining notes are on the crystal's structure and ground state.", "Without spin–orbit coupling, a narrow gap in r²SCAN+rVV10 of a compound of Sb, Te, Hg or Tl can be too wide as well as too narrow."], "caution": "Some of these results are doubtful; see the notes after them.", "values": {"host_band_gap_eV": 1.38, "stable_charges": [0, -1], "further_charges_may_be_stable": true, "transition_levels": [{"charges": "0/-1", "above_valence_band_eV": null, "below_conduction_band_eV": null}], "formation_energy_with_fermi_level_at_valence_band_top_eV": {"0": null, "-1": 1.19, "-3": 4.25, "-4": null}, "formation_energy_with_fermi_level_in_mid_gap_eV": 0.49, "growth_for_these_energies": {"favours_the_defect": "most", "chemical_potentials_from_elements_at_0_K_eV": {"Mn": -2.06, "Sb": -0.55}, "in_equilibrium_with": ["the phases into which the crystal would decompose, in its place", "solid Sb₂S₃ from the Materials Project", "solid Y₂S₃ from the Materials Project", "solid YMnS₃ from Alexandria"]}, "unpaired_electrons": {"-1": 5}}, "structure": {"cell": {"a": 7.529, "b": 3.992, "c": 7.664, "beta": 94.54}, "sites": [["Y", "2e", 0.0853, 0.25, 0.241], ["Sb", "2e", 0.4096, 0.25, 0.8234], ["S", "2e", 0.1298, 0.25, 0.6258], ["S", "2e", 0.462, 0.25, 0.3345], ["S", "2e", 0.8115, 0.25, 0.9727]], "relaxed_in": "r²SCAN+rVV10", "starting_structure": "a calculated one from the Alexandria database"}, "ground_state": {"method": "r²SCAN+rVV10", "program": "our DFT code", "energy_above_hull_meV_per_atom": 32, "magnetic_order": "none"}, "notes_on_the_results": {"notes": ["Aligned by the mean electrostatic potential, HSE06's valence-band top lies 0.24 eV below r²SCAN+rVV10's, and its conduction-band bottom 0.18 eV above r²SCAN+rVV10's, whose gap is 0.96 eV with the supercell's settings. These values leave out spin–orbit coupling, which narrows the ground state's gap by 0.02 eV. Unless it is said below, a deep level stays put while those edges move, so its depth changes by that edge's shift.", "The level (0/−1) isn't given: a further hole may well be held like the one before it, but this method can't show how deeply. It isn't known whether the defect can turn positive.", "At a charge of −1, with five unpaired electrons and 96% of the atoms' spin on one Mn, it has 5 S at 2.36 to 2.84 Å, where Sb had 3 S at 2.49 to 2.56 Å, and lies 0.3 Å off the site.", "These energies put the crystal 32 meV per atom above its competing phases of other formulas, so it is taken as level with them, which narrows the chemical potentials' range or fixes them.", "These further numbers aren't settled. By r²SCAN+rVV10's own states, at +4, +3, +2, +1, 0, −1, −2, −3 and −4, (0/−1) lies 0.04 eV inside the valence band.", "These numbers aren't settled, and are only for information. With the Fermi level at the valence-band top, the formation energy came out at 1.17 eV or less at a charge of 0. A bound isn't a run's energy, but that of the next charge with a weakly bound carrier added.", "With the Fermi level at the valence-band top, the formation energy is 1.36 eV at a charge of +3 and 1.53 eV at +1. By these runs those charges are never stable, and in a larger cell the defect may not keep them.", "Elemental Mn is taken as antiferromagnetic, body-centred cubic δ-Mn. That came out below α-Mn, the real form at room temperature, in the collinear magnetic orders that we calculated. With the Fermi level near enough to the conduction-band bottom its energy may be below zero, and if so it would form until it had pushed the Fermi level back.", "At one or more charges, the potentials at the distant atoms, on which the correction for the supercell's size is aligned, disagree among themselves. So that correction is unusually uncertain there, and the values that it's likeliest to spoil aren't given.", "The remaining notes are on the crystal's structure and ground state.", "The crystal's relaxation moved far from the starting structure.", "The crystal's strongest bonds, judged by their lengths, formed layers before its relaxation, and now form a three-dimensional network."]}, "run_times": {"this_property": ["Our DFT code, r²SCAN single point, 2 runs (10 atoms): 9 s (40 k-points) and 15 s (168 k-points) on 4 vCPUs (AMD EPYC).", "Our DFT code, r²SCAN single point with band energies (10 atoms, 40 k-points, bands at 93 k-points): 6 s on 16 vCPUs (AMD EPYC).", "Our DFT code, r²SCAN single point with band energies (10 atoms, 40 k-points, bands at 11 k-points): 7 s on 4 vCPUs (AMD EPYC).", "Our DFT code, HSE06 single point with band energies (10 atoms, 72 k-points, bands at 1 k-point): 77 s on 16 vCPUs (Intel Xeon).", "Our DFT code, r²SCAN single point with band energies (10 atoms, 96 k-points, bands at 4 k-points): 10 s on 4 vCPUs (Intel Xeon).", "Our DFT code, r²SCAN DFPT Γ-point phonons, permittivity and Born charges with their ground state (10 atoms, 90 k-points, further k-points of its own for the field's response): 66 s on 16 vCPUs (Intel Xeon).", "pydefect, finite-size charge corrections, 61 runs: 1 to 4 s each on 4 vCPUs, summing to 2.3 min.", "Its runs, timed or not, include those on the perfect crystal, and any on an element, but not those behind its hull of competing phases."]}}